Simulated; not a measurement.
{"formula": "Ra5HO4", "space_group": "C2/m", "property": "electric field gradients and quadrupole couplings", "method": {"name": "r²SCAN", "program": "dft", "known_error": "In our tests on 74 crystals, 83 quadrupole couplings of various elements lay typically 10% from the measured ones, and within 25% four times in five, though small ones can be far off."}, "notes": ["The gradients are for atoms at rest. Vzz is the tensor's principal value of largest size. A coupling is the size of eQVzz/h, for the isotope's tabulated quadrupole moment Q (Stone, IAEA, INDC(NDS)-0833, 2021). A site's number counts its element's sites in the structure's order.", "Our tests had no ²H. Where water or a CH₃, NH₃ or NH₄ group turns, a measured coupling is an average, and can be far smaller.", "The values leave out spin–orbit coupling.", "The remaining notes are on the crystal's structure and ground state.", "Nearly all the compounds of Ra from which the hull is built are copies of like elements' compounds, so a missing competing phase is likelier than usual."], "values": {"sites": {"Ra1": {"Vzz_1e21_V_per_m2": -5.14, "asymmetry": 0.38}, "Ra2": {"Vzz_1e21_V_per_m2": 13.6, "asymmetry": 0.22}, "Ra3": {"Vzz_1e21_V_per_m2": -15.8, "asymmetry": 0.44}, "O1": {"Vzz_1e21_V_per_m2": 0.16, "asymmetry": 0.29, "Vzz_axis": "at 74° to its shortest bond (to Ra)", "isotope": "17O", "quadrupole_coupling_size_MHz": 0.1, "highest_NQR_line_MHz": 0.03}, "O2": {"Vzz_1e21_V_per_m2": 0.12, "asymmetry": 0.28, "Vzz_axis": "along c", "isotope": "17O", "quadrupole_coupling_size_MHz": 0.073, "highest_NQR_line_MHz": 0.021}, "H": {"Vzz_1e21_V_per_m2": -0.02}}}, "structure": {"cell": {"a": 13.513, "b": 4.038, "c": 10.001, "beta": 119.83}, "sites": [["Ra", "2a", 0, 0, 0], ["Ra", "4i", 0.2053, 0, 0.8094], ["Ra", "4i", 0.3953, 0, 0.6104], ["O", "4i", 0.1989, 0, 0.3065], ["O", "4i", 0.3965, 0, 0.0978], ["H", "2c", 0, 0, 0.5]], "relaxed_in": "r²SCAN", "starting_structure": "a guess, made by putting other elements into another crystal's structure, with its cell estimated from like compounds, by learned potentials and a fit to DFT's volumes"}, "ground_state": {"method": "r²SCAN", "program": "dft", "energy_above_hull_meV_per_atom": 60, "magnetic_order": "none"}, "notes_on_the_results": {"notes": ["By Löwdin's projections, O1's p orbital along the axis of Vzz holds 1.66 electrons, and the two across it 1.66 each on average; O2's p orbital along the axis of Vzz holds 1.66 electrons, and the two across it 1.66 each on average. These counts move charge from anions to cations, so they compare only between sites with like neighbours, and to about 0.03 electron. In our tests an imbalance of under 0.2 electron followed the gradient poorly.", "At Ra1, Ra2, Ra3 and H, a coarser mesh of k-points may change the gradient by up to a quarter, or by 0.04 × 10²¹ V/m² where it is small.", "We haven't compared a gradient at Ra1, Ra2 and Ra3 with measurement, so the known error doesn't cover it.", "At H the asymmetry comes out as 0.60, and 2H's coupling and highest NQR line as 0.0012 and 0.0011 MHz. Only Vzz is given as a value, and it shows only that the gradient is near zero, since in a metal so small a one may be mostly the k-mesh's noise."]}, "run_times": {"this_property": ["r²SCAN single point with electric field gradients, 2 runs (10 atoms): 41 s (864 k-points) and 57 s (1,701 k-points) on 16 vCPUs (Intel Xeon).", "r²SCAN single point (10 atoms, 400 k-points): 22 s on 16 vCPUs (Intel Xeon).", "Together these used 32 vCPU-minutes."]}}